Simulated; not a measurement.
{"formula": "YScRuPt", "space_group": "P4mm", "property": "relaxed structure and formation energy", "method": {"name": "r²SCAN", "program": "our DFT code", "known_error": "On alloys and other crystals with few anions or none in our tests, it missed measured formation enthalpies by 0.05 eV per atom and volumes by 1.5% on average. Its competing phases and elements may have used any of our builds. Put on one zero, their energies agreed within 0.13 meV per atom in nine of ten, but about one magnetic run in fifty ended in another state."}, "notes": ["A learned potential took the relaxation's first steps, and DFT finished it. No distortion of lower symmetry was looked for, except any that an order of spins or orbitals brings, so the crystal may be unstable against one.", "The values with spin–orbit coupling rest on a further run, with no atom moved. All the others leave it out. In our tests on six compounds, our DFT code and VASP differed by 0.01 eV per atom on average in the coupling's effect on the formation energy.", "The hull is built from a list of measured and predicted phases of these elements, in the same method. Most of those were relaxed by a learned potential and then loosely by DFT, which in a few left the potential's cell as it was.", "In our tests the cohesive energies of 22 transition metals missed by 0.4 eV per atom on average, and a compound carries its elements' errors in proportion.", "The states at the Fermi level are averaged over about 0.1 eV.", "Our list of phases has no other structure of this formula, so none was compared."], "structure": {"cell": {"a": 3.359, "c": 6.578}, "sites": [["Y", "1a", 0, 0, 0], ["Sc", "1a", 0, 0, 0.4855], ["Ru", "1b", 0.5, 0.5, 0.2629], ["Pt", "1b", 0.5, 0.5, 0.7265]], "relaxed_in": "r²SCAN", "before_relaxation": {"source": "a calculated one from the Alexandria database", "space_group": "P4mm", "cell": {"a": 3.383, "c": 6.586}, "sites": [["Y", "1a", 0, 0, 0], ["Sc", "1a", 0, 0, 0.4871], ["Ru", "1b", 0.5, 0.5, 0.2634], ["Pt", "1b", 0.5, 0.5, 0.7277]]}}, "values": {"formation_energy_eV_per_atom": -0.92, "energy_above_hull_meV_per_atom": 43, "cohesive_energy_eV_per_atom": 5.95, "band_gap_eV": 0.0, "states_at_fermi_level_per_eV_per_atom": 0.25, "unenhanced_sommerfeld_coefficient_mJ_per_K2_per_mol_of_atoms": 0.59, "density_g_per_cm3": 9.62, "volume_Å3_per_atom": 18.56, "magnetic_order": "none", "formation_energy_with_spin_orbit_eV_per_atom": -0.902, "band_gap_with_spin_orbit_eV": 0.0, "states_at_fermi_level_with_spin_orbit_per_eV_per_atom": 0.25, "dimensions_of_bonding": 3, "is_polar": true, "nearest_neighbours_Å": {"Sc–Ru": 2.79, "Sc–Pt": 2.86, "Y–Ru": 2.94}, "neighbours": {"Y": "4 Ru at 2.94 Å, 4 Pt at 2.98 Å, 2 Sc at 3.19 and 3.38 Å and 4 Y at 3.36 Å", "Sc": "4 Ru at 2.79 Å, 4 Pt at 2.86 Å, 2 Y at 3.19 and 3.38 Å and 4 Sc at 3.36 Å", "Ru": "4 Sc at 2.79 Å, 4 Y at 2.94 Å and 1 Pt at 3.05 Å", "Pt": "4 Sc at 2.86 Å, 4 Y at 2.98 Å, 1 Ru at 3.05 Å and 4 Pt at 3.36 Å"}, "shortest_distances_of_other_pairs_Å": {"Ru–Ru": 3.36}, "lowest_mixture_of_other_formulas": [{"formula": "Sc4Ru3Pt", "space_group": "R-3m", "share_of_atoms": 0.5, "formation_energy_eV_per_atom": -0.826, "structure_is_from": "Alexandria"}, {"formula": "YPt", "space_group": "Pnma", "share_of_atoms": 0.25, "formation_energy_eV_per_atom": -1.351, "structure_is_from": "the Materials Project"}, {"formula": "Y2RuPt", "space_group": "P4/mmm", "share_of_atoms": 0.25, "formation_energy_eV_per_atom": -0.85, "structure_is_from": "Alexandria"}], "energy_above_that_mixture_meV_per_atom": 43}, "notes_on_the_results": {"notes": ["The formation energy is relative to hcp Y (ferromagnetic in r²SCAN, unlike the real metal; the moments lower that metal by about 40 meV per Y atom), hcp Sc (ferromagnetic in r²SCAN, unlike the real metal; the moments lower that metal by about 40 meV per Sc atom), hcp Ru and fcc Pt.", "No lower state came from starting with parallel spins.", "Its electrons could fill whole bands, but these overlap the next by at least 0.70 eV."]}, "run_times": {"relaxation_and_ground_state": ["The learned potential PET-MAD, first guess at the structure, which DFT may not use (4 atoms): 15 s on 4 vCPUs (AMD EPYC).", "Our DFT code, r²SCAN single point, 4 runs (4 atoms): from 6 s (432 k-points, light settings) to 13 s (432 k-points, spin-polarised, light settings) on 4 vCPUs, summing to 39 s.", "Our DFT code, r²SCAN relaxation (4 atoms, 486 k-points, 6 steps): 18 s on 4 vCPUs (Intel Xeon).", "Our DFT code, r²SCAN relaxation (4 atoms, 2,744 k-points, 5 steps): 15 s on 16 vCPUs (AMD EPYC).", "Our DFT code, r²SCAN single point with band energies, 3 runs (4 atoms, 576 k-points): from 7 s (bands at 10 k-points) to 21 s (bands at 270 k-points) on 4 vCPUs (AMD EPYC), summing to 39 s.", "Our DFT code, r²SCAN single point with band energies (4 atoms, 576 k-points, bands at 832 k-points): 15 s on 16 vCPUs (AMD EPYC).", "Our DFT code, r²SCAN single point with density of states (4 atoms, 1,728 k-points): 22 s on 4 vCPUs (Intel Xeon).", "Our DFT code, r²SCAN+SOC single point with density of states (4 atoms, 1,728 k-points): 19 s on 16 vCPUs (AMD EPYC).", "Together these used 22 vCPU-minutes."]}}